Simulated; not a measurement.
{"formula": "IrGe", "space_group": "Pnma", "property": "electric field gradients and quadrupole couplings", "method": {"name": "r²SCAN", "program": "dft", "known_error": "These runs use's own PAW data, which differ from the ground state's."}, "notes": ["The gradients are for atoms at rest. Vzz is the tensor's principal value of largest size. A coupling is the size of eQVzz/h, for the isotope's tabulated quadrupole moment Q (Stone, IAEA, INDC(NDS)-0833, 2021).", "Spin–orbit coupling is left out, which can move the gradients at and beside Ir. In our tests it moved some heavy elements' by next to nothing, and Bi's in Bi₂Se₃ by over half."], "caution": "Some of these results are doubtful; see the notes after them.", "structure": {"cell": {"a": 5.573, "b": 3.562, "c": 6.294}, "sites": [["Ir", "4c", 0.0014, 0.25, 0.2093], ["Ge", "4c", 0.193, 0.25, 0.5772]], "relaxed_in": "r²SCAN", "starting_structure": "a measured one from the Crystallography Open Database"}, "values": {"sites": {"Ir": {"Vzz_1e21_V_per_m2": 19.9, "asymmetry": 0.8, "Vzz_axis": "along b", "isotope": "191Ir", "quadrupole_coupling_size_MHz": 393, "highest_NQR_line_MHz": 216}, "Ge": {"Vzz_1e21_V_per_m2": -7.25, "asymmetry": 0.48, "isotope": "73Ge", "quadrupole_coupling_size_MHz": 34.4, "highest_NQR_line_MHz": 5.62}}}, "ground_state": {"method": "r²SCAN", "program": "dft", "energy_above_hull_meV_per_atom": 0, "magnetic_order": "none"}, "notes_on_the_results": {"notes": ["By Löwdin's projections in the DFT code, Ir's d orbitals hold 8.10 electrons, and dxy + dx²−y² − (dxz + dyz)/2 − dz² is −0.07, with z along the axis of Vzz. These counts move charge from anions to cations, so they compare only between sites with like neighbours, and to about 0.03 electron. A positive imbalance makes Vzz more positive, but uneven p orbitals, which aren't counted, often outweigh it.", "The gradient at Ir is less sure than the known error says.", "At Ge, a coarser mesh of k-points may change the gradient by up to a quarter, or by 0.04 × 10²¹ V/m² where it is small.", "The remaining notes are on the crystal's structure and ground state.", "Learned potentials relaxed some other structures of this formula and put them higher, and DFT didn't calculate them, so one may still be lower."]}, "run_times": {"this_property": ["r²SCAN single point with electric field gradients (8 atoms, 3,168 k-points): 91 s on 4 vCPUs (Intel Xeon).", "r²SCAN single point with electric field gradients on a coarser k-mesh as a check (8 atoms, 1,456 k-points): 62 s on 4 vCPUs (Intel Xeon).", "r²SCAN single point (8 atoms, 672 k-points): 34 s on 4 vCPUs (Intel Xeon).", "Together these used 12 vCPU-minutes."]}}